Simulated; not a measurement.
{"formula": "Tm3Ni13B2", "space_group": "P6/mmm", "property": "magnetic ground state among collinear orders", "method": {"name": "r²SCAN", "program": "our DFT code", "known_error": "On metals of V to Ni other than oxides and halides in our tests, it told rightly whether a magnet has a net moment or is an antiferromagnet in 82 of 96, made strong magnets' net moments 14% too large on average, and gave moments to 13 of 22 that have no magnetic order. Its competing phases and elements may have used any of our builds. Put on one zero, their energies agreed within 0.13 meV per atom in nine of ten, but about one magnetic run in fifty ended in another state."}, "notes": ["The moments are spins alone, and a site's is that within a sphere whose radius is about 0.4 of its atom's shortest bond.", "A label such as Tm2 counts that element's sites, in the structure's order.", "Tm is calculated as trivalent, with its 4f electrons held in the core, so their moment and levels are left out. Its PAW file is pslibrary's, regenerated with an added f projector that was set by agreement with VASP.", "Plain r²SCAN's moments in the antiferromagnetic metals that we tested were about right where the measured ones are large, but 1 to 2 μB too high where those are about 2 μB or less. Plain r²SCAN also gives moments, small or large, to many metals that have no magnetic order."], "caution": "Some of these results are doubtful; see the notes after them.", "values": {"magnetic_order_without_4f_moments": "antiferromagnetic", "kind_of_order_is_decided_in_this_method": false, "net_moment_without_4f_moments_μB_per_formula_unit": 0.0, "site_moments_without_4f_moments_μB": {"Tm2": [0.04, -0.04], "Ni1": [0.5, -0.5], "Ni2": [0.3, -0.3], "Ni3": [0.1, -0.1]}, "list_of_orders": [{"order": "the ground state's order (spins opposed in none of the Ni1–Ni1 pairs at 2.43 Å and all of the Ni2–Ni2 pairs at 6.89 Å)", "energy_meV_per_magnetic_atom": -2.2}, {"order": "parallel spins", "energy_meV_per_magnetic_atom": 0}, {"order": "spins opposed in 1/3 of the Ni1–Ni1 pairs at 2.43 Å and all of the Ni2–Ni2 pairs at 6.89 Å (0.3 μB on only 5/7 of the Ni)", "energy_meV_per_magnetic_atom": 15.9}]}, "structure": {"cell": {"a": 4.86, "c": 10.778}, "sites": [["Tm", "1a", 0, 0, 0], ["Tm", "2e", 0, 0, 0.327], ["Ni", "3g", 0.5, 0, 0.5], ["Ni", "4h", "1/3", "2/3", 0.3198], ["Ni", "6i", 0.5, 0, 0.1342], ["B", "2c", "1/3", "2/3", 0]], "relaxed_in": "r²SCAN", "starting_structure": "a calculated one from the Materials Project"}, "ground_state": {"method": "r²SCAN", "program": "our DFT code", "energy_above_hull_meV_per_atom": 3}, "notes_on_the_results": {"notes": ["By their coarse meshes of k-points, the list's energies can be several meV off.", "The magnetic order is undecided, since the lowest states are too close to rank with confidence. One of them has a net moment of 2.1 μB per formula unit, and the values are for another. Spins are parallel out to 6.82 Å, and opposed in all of the Ni2–Ni2 pairs at 6.89 Å and in none of the Ni1–Ni2 pairs at 7.28 Å. The spins form (001) layers 1.9 to 6.9 Å apart, three up and three down. DFT often gives a metal weak moments, outside its 4f shells, that the real one lacks, so this one's may not be real. In the real crystal, ordered 4f spins can induce such weak moments, and set their order.", "This is the lowest state found from 21 collinear starts. The list's distances and energies, per magnetic atom, are from rougher runs with fewer k-points, on the structure relaxed from parallel spins. With the full k-points, and relaxed only where that promised a gain, this state lies 2.5 meV per magnetic atom below parallel spins. Relaxing this order promised next to no gain, so its structure is the one to which the parallel start relaxed. The list leaves out the state without moments, which lies at +20. The atoms that count as magnetic here are 54% of the Ni."]}}